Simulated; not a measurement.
{"formula": "BiVO2(SeO3)2", "space_group": "P2_1/c", "property": "relaxed structure and ground state", "method": {"name": "BLYP", "program": "dft", "in_general": "The crystal is relaxed with density functional theory in a plane-wave PAW code, using BLYP, a GGA functional, with spin. DFT starts from a learned potential's guess (PET-MAD or PET-OMat) where that lies near the starting structure, and from the starting structure too where the guess goes far. A few collinear magnetic orders are tried wherever a moment survives, and the relaxation keeps the starting symmetry unless such an order lowers it. All this is at 0 K, for perfectly ordered crystals, without zero-point energy, spin–orbit coupling, a Hubbard U or long-range dispersion forces.", "caveats": ["Spin–orbit coupling, which is left out, may narrow this gap. In our tests on 266 insulators with bismuth, pooled over methods from PBE and r²SCAN to hybrids and G₀W₀, it took 0.45 eV off the gap in the median, and up to 1.7."]}, "caution": "Some of these results are doubtful; see the notes after them.", "structure": {"cell": {"a": 7.844, "b": 7.264, "c": 40.134, "beta": 90.91}, "sites": [["Bi", "4e", 0.1149, 0.1349, 0.2794], ["Bi", "4e", 0.4084, 0.6696, 0.3041], ["V", "4e", 0.3433, 0.0971, 0.6182], ["V", "4e", 0.3172, 0.5843, 0.6183], ["Se", "4e", 0.0258, 0.1259, 0.3769], ["Se", "4e", 0.0519, 0.1007, 0.197], ["Se", "4e", 0.3264, 0.8723, 0.8981], ["Se", "4e", 0.4727, 0.663, 0.2049], ["O", "4e", 0.1283, 0.763, 0.7943], ["O", "4e", -0.0128, 0.4174, 0.2757], ["O", "4e", -0.0087, 0.6438, 0.1653], ["O", "4e", 0.0984, 0.4303, 0.1139], ["O", "4e", 0.0921, 0.6839, 0.6094], ["O", "4e", 0.278, 0.6441, 0.3565], ["O", "4e", 0.2657, 0.1305, 0.1058], ["O", "4e", 0.2002, 0.208, 0.2225], ["O", "4e", 0.3816, 0.6716, 0.2423], ["O", "4e", 0.4571, 0.4315, 0.4006], ["O", "4e", 0.4605, 0.6818, 0.9058], ["O", "4e", 0.3781, -0.0226, 0.2911], ["O", "4e", 0.35, 0.1787, 0.7927], ["O", "4e", 0.3895, 0.1407, 0.6577], ["O", "4e", 0.3512, -0.0636, 0.1586], ["O", "4e", 0.3773, 0.8703, 0.6124]], "relaxed_in": "BLYP", "starting_structure": "a measured one from the Crystallography Open Database", "before_relaxation": {"space_group": "P2_1/c", "cell": {"a": 6.782, "b": 7.176, "c": 27.047, "beta": 90.3}, "sites": [["Bi", "4e", 0.0743, 0.2338, 0.289], ["Bi", "4e", 0.3823, 0.7316, 0.3182], ["V", "4e", 0.3599, 0.0396, 0.5529], ["V", "4e", 0.387, 0.5223, 0.5569], ["Se", "4e", 0.0298, 0.249, 0.4252], ["Se", "4e", 0.1079, 0.2353, 0.1683], ["Se", "4e", 0.2087, 0.7496, 0.9566], ["Se", "4e", 0.4562, 0.7366, 0.1801], ["O", "4e", 0.0179, 0.5936, 0.8022], ["O", "4e", 0.0274, 0.5639, 0.3044], ["O", "4e", 0.0385, 0.7354, 0.1347], ["O", "4e", 0.0947, 0.5642, 0.0505], ["O", "4e", 0.1004, 0.5615, 0.5552], ["O", "4e", 0.209, 0.747, 0.3954], ["O", "4e", 0.2946, 0.2479, 0.0342], ["O", "4e", 0.3042, 0.2288, 0.2076], ["O", "4e", 0.3075, 0.7336, 0.2304], ["O", "4e", 0.3613, 0.5626, 0.4719], ["O", "4e", 0.3646, 0.5622, 0.9705], ["O", "4e", 0.3732, 0.0655, 0.3074], ["O", "4e", 0.3741, 0.0946, 0.8054], ["O", "4e", 0.3984, 0.0696, 0.612], ["O", "4e", 0.4186, 0.0487, 0.114], ["O", "4e", 0.4385, 0.7485, 0.5601]]}}, "values": {"volume_Å3_per_atom": 23.82, "density_g_per_cm3": 3.17, "formation_energy_eV_per_atom": -1.345, "band_gap_eV": 2.76, "least_direct_gap_eV": 2.76, "magnetic_order": "none"}, "measured": ["The calculation began from the structure of COD 4315916 (Li et al., Inorganic Chemistry, 2010, doi:10.1021/ic100462r)."], "notes_on_the_results": {"notes": ["Relaxed BiVO₂(SeO₃)₂: space group P2_1/c, 96 atoms in the primitive cell, 23.82 Å³ per atom, 3.17 g/cm³", "Neighbours: Bi1 has 7 O (5 at 2.29 to 2.45 and 2 at 2.82 to 2.95 Å). Bi2 has 7 O (6 at 2.28 to 2.61 and 1 at 2.93 Å) [1 more O at 3.28 Å]. V1 and V2 have 5 O (2 at 1.64 to 1.69 and 3 at 1.93 to 2.14 Å, the nearest two 104 to 107° apart) [VO₅ square pyramid]. Se1, Se2, Se3 and Se4 have 3 O at 1.68 to 1.81 Å [SeO₃ trigonal pyramid]. O1 and O2 have 1 Se at 1.75 to 1.76 Å and 2 Bi (1 at 2.28 to 2.29 and 1 at 2.82 to 2.95 Å). O3, O6, O8 and O9 have 1 Se at 1.68 to 1.72 Å and 1 Bi at 2.36 to 2.49 Å (Se–O–Bi 105 to 154°). O4, O5, O10 and O11 have 1 Se at 1.76 Å and 1 V at 1.93 to 1.94 Å (Se–O–V 124 to 136°). O7 and O16 have 2 V (1 at 1.69 and 1 at 2.13 to 2.14 Å) (137 to 154° apart). O12 and O13 have 1 Se at 1.79 to 1.81 Å and 2 Bi at 2.31 to 2.61 Å. O14 has 1 V at 1.65 Å and 1 Bi at 2.59 Å (V–O–Bi 143°). O15 has 1 V at 1.64 Å and 1 Bi at 2.93 Å (V–O–Bi 130°). The shortest Bi–Se distance is 3.29 Å and V–V 3.54 Å.", "The strongest bonds, judged by their lengths, form layers, and the shortest contact between those is O–O at 7.99 Å.", "DFT ends in this structure from the starting structure. From a learned potential's guess it ends with 96 of the 96 atoms over 0.15 Å from their places here, by up to 1.77 Å for O, in a cell that is strained by up to 17%. That is 5 meV lower for all 96 atoms together, though on another k-mesh.", "Formation energy: −1.345 eV per atom, from rhombohedral Bi (space group R-3m), bcc V (space group Im-3m), trigonal Se (space group P3_121) and O₂ molecules.", "Magnetism: no moments survive from a start with parallel spins.", "Band gap (BLYP): 2.76 eV, direct, at Γ. Spin–orbit coupling, which is left out, may narrow this gap. In our tests on 266 insulators with bismuth, pooled over methods from PBE and r²SCAN to hybrids and G₀W₀, it took 0.45 eV off the gap in the median, and up to 1.7."]}, "run_times": {"this_calculation": ["The learned potential PET-OMat, first guess at the structure, which DFT may not use (96 atoms): 28 s on 4 vCPUs (Intel Xeon).", "BLYP single point, 2 runs (96 atoms, 12 k-points, spin-polarised): 42 s each on 16 vCPUs.", "BLYP relaxation, 8 runs (96 atoms): from 28 s (9 k-points, 2 steps) to 5.6 min (12 k-points, 33 steps) on 16 vCPUs, summing to 17 min.", "BLYP single point with band energies, 2 runs (96 atoms, 12 k-points): 50 s (bands at 10 k-points) and 98 s (bands at 30 k-points) on 16 vCPUs (AMD EPYC).", "Together these used 5.5 vCPU-hours."]}}